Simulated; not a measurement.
{"formula": "PrRu2P2", "space_group": "I4/mmm", "property": "electric field gradients and quadrupole couplings", "method": {"name": "r²SCAN", "program": "our DFT code", "known_error": "In our tests on 74 crystals, 83 quadrupole couplings of various elements lay typically 10% from the measured ones, and within 25% four times in five, though small ones can be far off."}, "notes": ["The gradients are for atoms at rest. Vzz is the tensor's principal value of largest size. A coupling is the size of eQVzz/h, for the isotope's tabulated quadrupole moment Q (Stone, IAEA, INDC(NDS)-0833, 2021).", "In our tests on five metals of lanthanides with 4f in the core, each relaxed in both codes, our DFT code's and VASP's gradients at atoms other than the lanthanide and Pt differed by up to a quarter, and small ones and their asymmetries by more.", "Any hyperfine field from the 4f moments of Pr is left out.", "The remaining notes are on the crystal's structure and ground state.", "Pr is calculated as trivalent, with its 4f electrons held in the core, so their moment and levels are left out. Its PAW file is pslibrary's, regenerated with an added f projector that was set by agreement with VASP."], "caution": "Some of these results are doubtful; see the notes after them.", "structure": {"cell": {"a": 4.025, "c": 10.658}, "sites": [["Pr", "2a", 0, 0, 0], ["Ru", "4d", 0, 0.5, 0.25], ["P", "4e", 0, 0, 0.3582]], "relaxed_in": "r²SCAN", "starting_structure": "a calculated one from the Materials Project"}, "values": {"sites": {"Pr": {"Vzz_1e21_V_per_m2": null}, "Ru": {"Vzz_1e21_V_per_m2": 2.98, "asymmetry": 0.0, "Vzz_axis": "along c", "isotope": "101Ru", "quadrupole_coupling_size_MHz": 33.2, "highest_NQR_line_MHz": 9.96}, "P": {"Vzz_1e21_V_per_m2": 1.51, "asymmetry": 0.0}}}, "ground_state": {"method": "r²SCAN", "program": "our DFT code", "energy_above_hull_meV_per_atom": 0, "magnetic_order_without_4f_moments": "none"}, "notes_on_the_results": {"notes": ["In 10²¹ V/m², Vzz comes out as −4.04 (asymmetry 0.00) at Pr. That isn't given as a value, since the 4f electrons are frozen as a round shell, which leaves out their own gradient.", "By Löwdin's projections, Ru's d orbitals hold 7.51 electrons, and dxy + dx²−y² − (dxz + dyz)/2 − dz² is −0.19, with z along the axis of Vzz. These counts move charge from anions to cations, so they compare only between sites with like neighbours, and to about 0.03 electron. A positive imbalance makes Vzz more positive, but uneven p orbitals, which aren't counted, often outweigh it.", "At P, a coarser mesh of k-points may change the gradient by up to a quarter, or by 0.04 × 10²¹ V/m² where it is small."]}, "run_times": {"this_property": ["Our DFT code, r²SCAN single point with electric field gradients, 2 runs (5 atoms): 10 s (2,048 k-points) and 21 s (4,608 k-points) on 4 vCPUs (AMD EPYC).", "Our DFT code, r²SCAN single point (5 atoms, 972 k-points): 10 s on 4 vCPUs (AMD EPYC).", "Together these used 2.7 vCPU-minutes."]}}